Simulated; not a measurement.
{"formula": "Y6IrSb2", "space_group": "P-62m", "property": "Bader charges", "method": {"name": "r²SCAN+rVV10, with Bader's analysis of the density", "program": "our DFT code", "known_error": "In our tests on over 100 crystals, our DFT code's and VASP's mean charges of an element differed by 0.01 e in the median, and by about 0.3 e at most, in perchlorates, where our DFT code's match a calculation with all the electrons."}, "notes": ["A Bader charge is not an oxidation state: in a salt it's usually smaller, and in an alloy it also counts how the atoms share the space.", "Our own script averages the atoms' charges, and gives any maximum of the density on a bond between two like atoms of a non-metal or metalloid to those atoms.", "Electrons between the atoms, as in an electride, count as an atom's unless the density has a maximum there.", "The values leave out spin–orbit coupling.", "The remaining notes are on the crystal's structure and ground state.", "r²SCAN+rVV10 can give a metal moments that are too large, or that the real one lacks, and can choose the wrong order."], "structure": {"cell": {"a": 8.234, "c": 4.145}, "sites": [["Y", "3f", 0.3994, 0, 0], ["Y", "3g", 0.7591, 0, 0.5], ["Ir", "1a", 0, 0, 0], ["Sb", "2d", "1/3", "2/3", 0.5]], "relaxed_in": "r²SCAN+rVV10", "starting_structure": "a calculated one from the Open Quantum Materials Database"}, "values": {"mean_charges_e": {"Y": 1.34, "Ir": -3.58, "Sb": -2.21}, "mean_basin_volumes_Å3": {"Y": 19.4, "Ir": 42.2, "Sb": 42.5}}, "ground_state": {"method": "r²SCAN+rVV10", "program": "our DFT code", "energy_above_hull_meV_per_atom": 19, "magnetic_order": "ferromagnetic"}, "run_times": {"this_property": ["Our DFT code, r²SCAN+rVV10 single point with Bader charges (9 atoms, 432 k-points, spin-polarised): 60 s on 16 vCPUs (AMD EPYC)."]}}